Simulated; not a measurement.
{"formula": "MnNi12Sn3", "space_group": "P4/mmm", "property": "Mössbauer parameters", "of": {"nucleus": "119Sn"}, "method": {"name": "r²SCAN", "program": "dft", "known_error": "In our tests its isomer shifts missed 27 measured ones by 0.12 mm/s on average, and its splittings were typically a quarter off, and too large for tin(II)."}, "notes": ["The parameters are for atoms at rest. Velocities are for the γ ray of 23.87 keV. The splitting has the sign of eQVzz, for the excited level's tabulated quadrupole moment Q of −132 mb (Stone, IAEA, INDC(NDS)-0833, 2021). A site's number counts its element's sites in the structure's order.", "The hyperfine field rests on the calculated magnetic order, leaves out its orbital and dipolar parts, and isn't given as a value. At Sb in Pd₂MnSb it was 15% too large (Phys. Rev. C 13, OSTI 7362589).", "The isomer shift is against CaSnO₃ or SnO₂, from the density at the nucleus by a straight line that is fitted to the measured shifts of 27 sites. How well it ranks similar crystals hasn't been tested.", "Spin–orbit coupling is left out, which can move the gradients at and beside Sn. In our tests it moved some heavy elements' by next to nothing, and Bi's in Bi₂Se₃ by over half.", "The gradients are those of the magnetic state, whose order, uneven filling of the orbitals or slight distortion can give a site a gradient or an asymmetry that the structure's symmetry forbids.", "The remaining notes are on the crystal's structure and ground state.", "r²SCAN can give a metal moments that are too large, or that the real one lacks, and can choose the wrong order."], "caution": "The crystal's structure or ground state is in some doubt; see the notes after the results.", "values": {"sites": {"Sn1": {"isomer_shift_mm_per_s": 1.4, "quadrupole_splitting_mm_per_s": -0.02, "Vzz_1e21_V_per_m2": 0.24, "asymmetry": 0, "Vzz_axis": "along c", "contact_hyperfine_field_T": null}, "Sn2": {"isomer_shift_mm_per_s": 1.39, "quadrupole_splitting_mm_per_s": -0.05, "Vzz_1e21_V_per_m2": 0.65, "asymmetry": 0, "Vzz_axis": "along c", "contact_hyperfine_field_T": null}}, "mean_isomer_shift_mm_per_s": 1.39}, "structure": {"cell": {"a": 3.665, "c": 14.566}, "sites": [["Mn", "1a", 0, 0, 0], ["Ni", "1c", 0.5, 0.5, 0], ["Ni", "1d", 0.5, 0.5, 0.5], ["Ni", "2h", 0.5, 0.5, 0.2466], ["Ni", "4i", 0, 0.5, 0.1165], ["Ni", "4i", 0, 0.5, 0.3722], ["Sn", "1b", 0, 0, 0.5], ["Sn", "2g", 0, 0, 0.2439]], "relaxed_in": "r²SCAN", "starting_structure": "a calculated one from the Alexandria database"}, "ground_state": {"method": "r²SCAN", "program": "dft", "energy_above_hull_meV_per_atom": 19, "magnetic_order": "ferromagnetic", "kind_of_order_is_decided_in_this_method": false}, "notes_on_the_results": {"notes": ["At Sn1 the calculation gives a contact hyperfine field of −3.8 T, counted as positive along the crystal's net spin moment.", "At Sn2 the calculation gives a contact hyperfine field of −4.8 T, counted as positive along the crystal's net spin moment.", "By Löwdin's projections, Sn1's valence shell holds 1.47 s and 3.04 p electrons, of which the p orbital along the axis of Vzz holds 1.02 electrons, and the two across it 1.01 each on average; Sn2's valence shell holds 1.47 s and 3.10 p electrons, of which the p orbital along the axis of Vzz holds 1.04 electrons, and the two across it 1.03 each on average. These counts move charge from anions to cations, so they compare only between sites with like neighbours, and to about 0.03 electron. In our tests an imbalance of under 0.2 electron followed the gradient poorly. In a few test crystals an s electron was worth about +3.6 mm/s of shift, and a p electron −0.4.", "The remaining notes are on the crystal's structure and ground state.", "The magnetic order is undecided, since the lowest states are too close to rank with confidence."]}, "run_times": {"this_property": ["r²SCAN single point with electric field gradients, 2 runs (16 atoms, spin-polarised): 94 s (484 k-points) and 2.1 min (864 k-points) on 16 vCPUs (Intel Xeon).", "r²SCAN single point (16 atoms, 1,296 k-points, spin-polarised): 3.2 min on 16 vCPUs (Intel Xeon).", "Together these used 1.8 vCPU-hours."]}}